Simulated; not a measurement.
{"formula": "KCaCuCl4", "space_group": "P2_1/m", "property": "orbital make-up of the electronic states", "method": {"name": "r²SCAN+rVV10, with Löwdin's projections of the states", "program": "our DFT code", "known_error": "In our tests on 61 crystals, our DFT code and VASP agreed within 0.05 eV on a centre and 1 point on a share nine times in ten, but another choice of orbitals often changes a share by 10 to 60% of itself, and typically moves a centre by 0.1 eV, or by 0.3 for an early metal's d and 0.7 for a metal's p."}, "notes": ["Our DFT code projects the states on free atoms' orbitals, made orthogonal by Löwdin's method, and our own script averages over energy, so counts and shares are approximate.", "A shell's centre is the mean energy of the middle 80% of its filled states, over all its element's atoms, and its marks are the means around their 10% and 90% points. Its count includes its share of the bonds, so a formally empty shell has one too.", "Energies are from the valence-band top, and states are counted down to −12 eV, or −17 for K 3p and Cl 3p. A shell may have gaps between its marks, so its centre is a mean and needn't be a level. Weight in a distant band can pull a mark far out, and the centre too.", "The shares of the highest filled and the lowest empty state are means over any states that are degenerate with them. Those within 0.3 eV can differ, since a flatter band nearby can outweigh that state.", "The empty d shell of Ca is projected on for the shares, and not for the counts.", "The d shell of Ca is wide enough to take in part of the neighbours' states, so its weight in the filled states can be too high.", "The remaining notes are on the crystal's structure and ground state.", "r²SCAN binds monovalent Cu in halides too weakly against divalent Cu and the metal, by 0.3 to 0.5 eV for each Cu atom in our tests against measurement. So it makes the real CuCl, CuBr and CuI unstable, and halides with less Cu too stable.", "r²SCAN+rVV10 puts Cu's and Ag's filled d levels too high, so such a compound's gap is typically 1 to 2 eV too narrow, and can close."], "caution": "Some of these results are doubtful; see the notes after them.", "structure": {"cell": {"a": 6.379, "b": 6.727, "c": 8.389, "beta": 108.98}, "sites": [["K", "2e", 0.2306, 0.25, 0.053], ["Ca", "2e", 0.2276, 0.25, 0.5562], ["Cu", "2e", 0.7657, 0.25, 0.6789], ["Cl", "2e", 0.5435, 0.25, 0.4056], ["Cl", "2e", 0.5733, 0.25, 0.861], ["Cl", "4f", 0.0198, 0.5077, 0.7175]], "relaxed_in": "r²SCAN+rVV10", "starting_structure": "a calculated one from the Alexandria database"}, "values": {"filled_shells": {"K 3p": {"electrons_per_atom": 6.0, "centre_eV": -13.68, "lower_mark_eV": -13.7, "upper_mark_eV": -13.6}, "Cu 3d": {"electrons_per_atom": 9.8, "centre_eV": -0.67, "lower_mark_eV": -3.3, "upper_mark_eV": -0.2}, "Cl 3p": {"electrons_per_atom": 5.7, "centre_eV": -3.86, "lower_mark_eV": -5.0, "upper_mark_eV": -2.3}}, "shares_within_0.3_eV_of_the_valence_band_top_percent": {"Cu 3d": 78, "Cl 3p": 19, "Ca 3d": 1, "the rest": 2}, "shares_within_0.3_eV_of_the_conduction_band_bottom_percent": {"Ca 3d": 13, "Cl 3p": 6, "Cu 3d": 1, "the rest": 81}, "shares_of_the_highest_filled_state_percent": {"Cu 3d": 73, "Cl 3p": 25, "the rest": 1}, "shares_of_the_lowest_empty_state_percent": {"Ca 3d": 8, "Cl 3p": 4, "Cu 3d": 1, "the rest": 88}}, "ground_state": {"method": "r²SCAN+rVV10", "program": "our DFT code", "energy_above_hull_meV_per_atom": 44, "magnetic_order": "none"}, "notes_on_the_results": {"notes": ["The highest energy at which K 3p holds most of the states is −13.60 eV, and the next band begins 7.85 eV above that.", "The rest of the states lies in shells that aren't named, such as most elements' outer s, or in no orbital, as between the atoms. At the conduction-band bottom it is so large that the named shells are a poor description. Most metals' empty p shells aren't projected on, so their neighbours' counts and shares take in part of that weight."]}, "run_times": {"this_property": ["Our DFT code, r²SCAN+rVV10 single point with density of states, 2 runs (14 atoms, 4×4×4 k-mesh, 567-point k-mesh for the density of states): 60 to 67 s each on 16 vCPUs (Intel Xeon).", "Of these, the runs added for the analysis of the shells (methods run: r²SCAN+rVV10) used 18 vCPU-minutes.", "Of these, the runs added for the analysis of the band edges (methods run: r²SCAN+rVV10) used 16 vCPU-minutes.", "A calculation may also rest on runs that weren't added for it."]}}